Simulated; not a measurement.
{"formula": "In2AsP", "space_group": "R3m", "property": "vacancy", "of": {"defect": "P vacancy", "charge": 0}, "method": {"name": "r²SCAN+rVV10 supercell, relaxed in a fixed cell", "program": "our DFT code", "known_error": "In 25 pure metals the vacancy's energy was 0.3 eV from the measured one on average and up to 1.1 eV off, and five vacancies other than O's in compounds with a gap were 0.2 to 1.1 eV too low; no alloy or metallic compound was checked, and of magnetic compounds only two oxides, whose O vacancies were 0.3 and 0.9 eV too high."}, "notes": ["It is in a supercell of 64 atoms that repeats every 12.0 Å.", "In the compound the chemical potential of P is at most its element's, and wherever it is lower, the vacancy costs less by as much.", "This functional tends to spread electrons that may really be localised, with a distortion and a deep level, and no starting structure was made to localise one.", "Only the neutral defect was calculated, though in a crystal with a gap a charged one may cost less."], "caution": "Some of these results are doubtful; see the notes after them.", "structure": {"cell": {"a": 4.23, "c": 20.728}, "sites": [["In", "3a", 0, 0, 0], ["In", "3a", 0, 0, 0.4955], ["As", "3a", 0, 0, 0.6224], ["P", "3a", 0, 0, 0.1231]], "relaxed_in": "r²SCAN+rVV10", "starting_structure": "a calculated one from the Alexandria database"}, "values": {"formation_energy_with_its_atom_put_in_its_element_eV": 2.98, "the_same_with_no_atom_moved_eV": 3.05, "element_as": "black P (space group Cmce; measured enthalpies usually start from red P or else from white P, which lies higher)", "change_of_net_moment_muB": 0.9, "is_lower_by_another_search": true}, "ground_state": {"method": "r²SCAN+rVV10", "program": "our DFT code", "energy_above_hull_meV_per_atom": 6, "magnetic_order": "none"}, "notes_on_the_results": {"notes": ["In the unrelaxed cell, electrons or holes crowd the bands, for which our own rough estimate has taken 0.28 eV off. Without such corrections, relaxing gains 0.33 eV.", "Relaxing moves the nearest atoms: 4 In by 0.06 to 0.75 Å inwards. The distances that shorten by 0.4 Å or more, to under 3.6 Å, are 3 In–In from 4.15 to 3.47 Å.", "The crystal's gap in r²SCAN+rVV10 is 0.52 eV, and the vacancy leaves 1.0 electrons in the conduction band or near it. Electrons or holes crowd the band of so small a cell, and an estimate of that, 0.03 eV, has been taken off the energy. Even so, the vacancy's energy can lie 0.5 eV from a lone one's.", "A learned potential (PET-OMat) gave DFT its first guess, and found no other low minimum by pushing the atoms around this vacancy. From the undistorted crystal, DFT reached the same energy.", "Our separate study of its charges, by VASP in the same functional, gave the neutral vacancy 2.65 eV against its element. So a lower form may have been missed here, though that study's supercell and single k-point may account for a few tenths of an eV.", "The remaining notes are on the crystal's structure and ground state.", "At its size, the gap in r²SCAN+rVV10 is typically 20 to 40% too narrow, by our tests, and can be under half the real one."]}, "run_times": {"this_property": ["The learned potential PET-OMat, relaxations of a supercell with a vacancy (63 atoms, 1 defect position): 34 s on 16 vCPUs (AMD EPYC).", "Our DFT code, r²SCAN+rVV10 relaxation in a fixed cell, 5 runs (2×2×2 k-mesh): from 33 s (63 atoms, 4 steps) to 56 s (63 atoms, spin-polarised, 2 steps) on 16 vCPUs (AMD EPYC), summing to 3.8 min.", "Our DFT code, r²SCAN+rVV10 single point, 6 runs (63 atoms, spin-polarised): from 31 s (2×2×2 k-mesh) to 1.8 min (32 k-points) on 16 vCPUs (AMD EPYC), summing to 5.0 min.", "Our DFT code, r²SCAN+rVV10 single point, 2 runs (4 atoms): 8 s (128 k-points) and 12 s (512 k-points) on 4 vCPUs (AMD EPYC).", "Together these used 2.5 vCPU-hours.", "Its runs, timed or not, include those on the perfect crystal, but not any shared ones behind its element's energy."]}}